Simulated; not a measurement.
{"formula": "MgTa2O6", "space_group": "P4_2/mnm", "property": "point defect", "of": {"defect": "Ta on Mg's site"}, "method": {"name": "HSE06 supercell at one k-point, with the atoms held where r²SCAN left them after a search in PBEsol, and corrected for its size", "program": "VASP 6.6.1, with our DFT code for the band gap and the permittivities, and pydefect 0.10.1 for the correction", "known_error": "This sort of defect wasn't checked systematically, but donors' levels deeper than 0.1 eV were 0.3 eV from measured ones on average, and anion vacancies' 0.5 eV."}, "notes": ["Charges from +3 to +1 were calculated, in a supercell of 90 atoms whose images lie 10.3 Å apart. There, at one mean-value k-point, away from Γ, VASP relaxed nine defect structures with PBEsol, and then, with r²SCAN, the best at each charge that the defect held. A relaxation stops, often at its first step in the second functional, once it is predicted to gain under 4 meV more in the first or 8 meV in the second, and that gain is counted. One that runs out of steps may have up to 50 meV left. The size correction (after Kumagai and Oba) uses a static permittivity of 31 to 32 by axis.", "VASP then ran HSE06 on four of the defect's structures and on the perfect cell, with the atoms held. Those are the states that were stable in r²SCAN or might become so, and the hybrid hasn't tested any other charge. The valence-band top is the perfect cell's highest level, moved by r²SCAN's step from its k-point to the true top, and the gap of 4.4 eV is HSE06's by our DFT code. These values leave out spin–orbit coupling, which hardly changes the ground state's gap.", "Where Ta has a partly filled d or f shell, its levels are less sure, since its structures and spins are r²SCAN's, and a hybrid too can misplace such a shell.", "Only the nearest neighbours are listed, so longer bonds may be left out.", "The remaining notes are on the crystal's structure and ground state.", "A real form can lie above another if it is made at high pressure or temperature. DFT can also misrank two forms, as r²SCAN puts rutile above anatase, and hcp Co above bcc.", "In a wide-gap oxide of Ti, V, Nb, Ta, Mo or W, the gap in r²SCAN is typically 0 to 15% below the measured edge of absorption, by our tests."], "caution": "Some of these results are doubtful; see the notes after them.", "structure": {"cell": {"a": 4.724, "c": 9.191}, "sites": [["Mg", "2a", 0, 0, 0], ["Ta", "4e", 0, 0, 0.3322], ["O", "4f", 0.3106, 0.3106, 0], ["O", "8j", 0.2977, 0.2977, 0.3244]], "relaxed_in": "r²SCAN", "starting_structure": "a measured one from the Crystallography Open Database"}, "values": {"host_band_gap_eV": 4.4, "stable_charges": [3, 2, 1, 0], "further_charges_may_be_stable": true, "transition_levels": [{"charges": "+3/+2", "above_valence_band_eV": 3.84, "below_conduction_band_eV": 0.56}, {"charges": "+2/+1", "above_valence_band_eV": 4.01, "below_conduction_band_eV": 0.39}, {"charges": "+1/0", "above_valence_band_eV": null, "below_conduction_band_eV": null}]}, "ground_state": {"method": "r²SCAN", "program": "our DFT code", "energy_above_hull_meV_per_atom": 6, "magnetic_order": "none"}, "notes_on_the_results": {"notes": ["As the Fermi level rises through the gap, the defect's charge goes from +3 to +2, then +1, then 0. (+3/+2) lies 3.84 eV above the valence-band top and 0.56 eV below the conduction-band bottom. (+2/+1) lies 4.01 eV above the valence-band top and 0.39 eV below the conduction-band bottom. (+1/0) isn't settled: at a charge of 0, its electron might trap itself in so polar a crystal, and no distortion that would trap it was calculated. It isn't known whether the defect can turn negative.", "Counting from the valence-band top, the study from r²SCAN's energies, in the same gap, has (+3/+2) at 3.58 eV; (+2/+1) unsettled at 4.21 eV; (+1/0) not settled. That study's energy at a charge of +2 isn't plain r²SCAN's, whose self-interaction tends to spread a carrier. The trapped electron's energy is taken from its orbital, as calculated in the same structure without that carrier.", "At a charge of +3, it has 6 O at 1.98 to 2.01 Å, where Mg had 6 O at 2.08 to 2.11 Å. At a charge of +2, with one unpaired electron and 68% of the atoms' spin on one Ta, it has 6 O at 2.01 to 2.07 Å, where Mg had 6 O at 2.08 to 2.11 Å. At a charge of +1, it has 6 O at 2.02 to 2.09 Å, where Mg had 6 O at 2.08 to 2.11 Å.", "With self-interaction taken out, the study in r²SCAN traps an electron 0.83 eV from the conduction-band bottom, at a charge of +2. Methods can differ by half an eV or more on such a carrier, even on one structure.", "The charge +2 is stable by only 0.08 eV, which is within this method's error, so it may not be stable at all. In such a compound of Ta, HSE06's gap may be too wide as well as too narrow, and the levels' depths err with it.", "The remaining notes are on the crystal's structure and ground state.", "The crystal lies 6 meV per atom above another structure of this formula, one built by analogy with a form of CdTa₂O₆, in space group Pbcn."]}, "run_times": {"this_property": ["Our DFT code, r²SCAN single point (18 atoms, 75 k-points): 5 s on 4 vCPUs (Intel Xeon 6975P-C).", "Our DFT code, HSE06 single point with band energies (18 atoms, 32 k-points, bands at 1 k-point): 23 s on 16 vCPUs (AMD EPYC).", "Our DFT code, r²SCAN single point with band energies (18 atoms, 108 k-points, bands at 4 k-points): 11 s on 4 vCPUs (AMD EPYC).", "Our DFT code, r²SCAN DFPT Γ-point phonons, permittivity and Born charges with their ground state (18 atoms, 75 k-points, further k-points of its own for the field's response): 22 s on 16 vCPUs (AMD EPYC).", "pydefect, finite-size charge corrections, 23 runs: 2 to 4 s each on 4 vCPUs, summing to 55 s.", "Its runs, timed or not, include those on the perfect crystal, and the semilocal search for the defect's structures."]}}